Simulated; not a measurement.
{"material": "amorphous Ti₆₂N₂₆Zn₁₂", "family": "amorphous metals", "design": {"base": "Ti", "second": "Zn", "second_percent": 12, "third": "N", "third_percent": 26, "fourth": null, "fourth_percent": 0}, "nominal_atomic_percent": {"N": 26.0, "Ti": 62.0, "Zn": 12.0}, "method": "One cell of this glass, which learned potentials quenched from the melt and DFT then relaxed. One cell's values scatter about the glass's. Where there is nitrogen, springs keep its atoms from pairing while a cell is hot, so a real melt might lose that nitrogen as gas. So fast a quench leaves more disorder than a real glass has, and the composition may really crystallise or unmix. VASP then calculated the cells in r²SCAN at one k-point, without spin. A cell counts as relaxed if no force is over 0.15 eV/Å. For the moduli, our DFT code relaxed the atoms of this cell further, to a tolerance of 0.01 eV/Å, in r²SCAN at one k-point, at VASP's volume and with spin treated as in VASP. No atom moved by more than 0.07 Å. Our DFT code then relaxed the atoms again under each of six strains, at ±1%. A cell gives no moduli if an atom then moves by over 0.15 Å. One k-point is coarse for a metal, so a finer mesh could move the moduli either way. The moduli are Voigt's averages, an upper bound. Neighbours are counted within the mean of their solid-angle shells (but within 0.4 Å of the sum of their covalent radii for a pair with N), and their means are over the atoms. The mean bond length averages each kind of bond's median. The formation energy is from the elements' crystals and molecules, whose runs had their own cutoff and k-meshes, with no correction.", "check_against_measurements": {"summary": "Against measurements on amorphous metals, this method's mean error, and its root-mean-square error in a change, were: density 3% high and 9% (31 cases); Young's modulus 9% low and 17% (58 cases, and 2 with no value). Over amorphous materials of all sorts, they were 1% high and 2% for 50 bond lengths, and 1% high and 13% for 53 coordination numbers. No formation energy or thermal conductivity was compared. Magnetisations were compared almost only for alloys rich in Fe, Co and Ni. The spins start parallel, so a dilute alloy can keep a moment here and really be no ferromagnet, as Co₄₅Y₅₅ did, with 0.12 T. Moduli for which DFT relaxed the atoms under strain, as here, weren't compared with measurements. In those that were, a learned potential proposed how the atoms shift, which relaxes them less fully, and so gives stiffer values. So this record's method is probably further below measured moduli, on average, than that comparison shows.", "properties": {"density": {"bar": "missed, with an error in a change of 9%, against a bar of 5.5% and 80% for predicting no change", "least_change_taken_as_resolved": "10%"}, "Young's modulus": {"bar": "unchecked", "least_change_taken_as_resolved": "22%"}}}, "atoms_in_the_cell": {"N": 26, "Ti": 62, "Zn": 12}, "density_g_per_cm3": 5.109, "youngs_modulus_gpa": 156.492, "mean_coordination": 10.76, "mean_bond_length_angstrom": 2.651, "formation_energy_ev_per_atom": -0.943, "bulk_modulus_gpa": 143.551, "shear_modulus_gpa": 59.353, "failures": [], "structure_from_the_learned_potential": {"cubic_cell_side_angstrom": 11.038, "positions_angstrom": {"N": [[0.556, 0.925, 0.579], [4.279, 0.348, 0.884], [1.929, 0.389, 3.829], [5.823, 5.783, 9.943], [0.635, 3.779, 10.408], [5.105, 2.456, 2.775], [5.03, 8.611, 10.95], [2.51, 1.778, 7.506], [1.137, 4.068, 7.482], [9.176, 0.051, 5.438], [5.088, 9.281, 2.974], [6.287, 6.638, 1.868], [9.995, 8.815, 7.202], [7.068, 7.738, 4.638], [7.935, 7.156, 8.4], [10.98, 6.376, 8.881], [7.007, 9.542, 6.671], [10.98, 3.377, 2.289], [1.823, 4.258, 4.562], [8.757, 4.785, 10.174], [4.133, 5.669, 3.606], [0.96, 10.913, 6.45], [2.168, 8.12, 5.033], [3.845, 10.642, 9.066], [2.104, 8.766, 2.328], [1.439, 9.63, 9.884]], "Ti": [[2.884, 3.522, 6.337], [1.416, 2.743, 1.019], [1.152, 10.69, 2.117], [8.083, 7.141, 2.873], [7.666, 5.848, 5.111], [5.415, 10.544, 10.409], [0.231, 4.526, 5.738], [5.02, 3.935, 9.668], [10.13, 4.278, 0.6], [5.818, 4.757, 2.728], [5.039, 2.269, 0.664], [2.518, 0.26, 10.843], [7.413, 0.468, 6.521], [0.575, 2.062, 7.011], [6.118, 9.617, 4.734], [6.464, 8.702, 1.434], [3.17, 9.493, 4.002], [10.85, 1.893, 9.964], [2.816, 6.664, 2.197], [2.159, 3.218, 9.103], [9.329, 4.254, 3.278], [9.604, 6.816, 7.27], [0.856, 5.118, 2.9], [10.124, 10.853, 7.267], [7.41, 5.25, 8.686], [5.331, 7.284, 3.568], [5.261, 1.776, 4.765], [7.256, 5.497, 0.459], [1.343, 5.819, 10.531], [10.489, 4.408, 8.813], [6.099, 3.365, 7.139], [9.358, 6.728, 10.04], [6.334, 7.712, 9.604], [3.786, 9.38, 1.381], [0.05, 10.936, 4.641], [0.827, 8.831, 6.258], [0.975, 2.457, 3.896], [10.768, 10.42, 10.65], [8.126, 2.875, 10.606], [4.492, 5.932, 8.127], [8.147, 0.179, 3.664], [8.265, 9.127, 8.278], [7.797, 0.315, 0.839], [0.303, 8.376, 8.815], [1.89, 10.879, 8.256], [8.764, 8.97, 5.413], [0.686, 8.118, 3.544], [1.619, 6.0, 7.775], [3.44, 3.8, 3.46], [9.509, 2.089, 5.215], [3.286, 1.224, 2.593], [7.316, 2.506, 2.323], [4.717, 6.655, 0.391], [6.559, 7.511, 6.726], [10.01, 1.622, 1.835], [4.26, 1.387, 8.171], [5.64, 0.19, 2.435], [5.2, 9.885, 7.588], [2.564, 6.194, 4.901], [1.193, 8.429, 0.54], [3.32, 8.685, 9.612], [2.701, 0.723, 5.63]], "Zn": [[9.698, 9.514, 2.194], [10.348, 6.754, 1.5], [8.614, 0.357, 9.423], [7.309, 3.261, 4.834], [3.378, 4.409, 0.768], [8.546, 8.99, 10.955], [5.067, 5.102, 5.497], [10.122, 6.539, 4.638], [8.952, 2.277, 7.966], [8.829, 4.237, 6.631], [6.568, 1.57, 9.063], [3.617, 8.057, 6.642]]}}, "structure_relaxed_by_dft": {"cubic_cell_side_angstrom": 11.019, "positions_angstrom": {"N": [[0.575, 0.951, 0.592], [4.274, 0.329, 0.938], [1.961, 0.385, 3.853], [5.794, 5.76, 9.906], [0.631, 3.796, 10.42], [5.165, 2.457, 2.784], [5.015, 8.61, 10.924], [2.481, 1.819, 7.53], [1.075, 4.041, 7.459], [9.157, 0.024, 5.348], [5.084, 9.27, 2.976], [6.257, 6.607, 1.841], [9.975, 8.781, 7.199], [7.051, 7.762, 4.642], [7.894, 7.153, 8.377], [10.941, 6.375, 8.857], [6.971, 9.528, 6.623], [10.966, 3.373, 2.29], [1.807, 4.265, 4.545], [8.705, 4.78, 10.137], [4.098, 5.689, 3.588], [0.988, 10.916, 6.447], [2.183, 8.086, 4.985], [3.843, 10.647, 9.066], [2.136, 8.744, 2.359], [1.474, 9.645, 9.895]], "Ti": [[2.85, 3.52, 6.311], [1.449, 2.758, 1.046], [1.14, 10.682, 2.144], [8.071, 7.085, 2.827], [7.609, 5.858, 5.063], [5.371, 10.535, 10.44], [0.205, 4.539, 5.712], [5.045, 3.865, 9.675], [10.07, 4.284, 0.613], [5.86, 4.742, 2.777], [5.072, 2.272, 0.686], [2.536, 0.32, 10.846], [7.401, 0.465, 6.413], [0.54, 2.08, 6.991], [6.11, 9.584, 4.71], [6.479, 8.675, 1.403], [3.154, 9.525, 4.043], [10.828, 1.924, 9.992], [2.817, 6.646, 2.194], [2.137, 3.255, 9.09], [9.35, 4.21, 3.326], [9.567, 6.82, 7.254], [0.837, 5.15, 2.914], [10.114, 10.824, 7.205], [7.368, 5.234, 8.63], [5.349, 7.259, 3.563], [5.255, 1.8, 4.758], [7.205, 5.492, 0.443], [1.326, 5.806, 10.519], [10.447, 4.391, 8.797], [6.089, 3.268, 7.138], [9.32, 6.709, 10.032], [6.298, 7.702, 9.565], [3.789, 9.354, 1.407], [0.098, 10.904, 4.647], [0.842, 8.767, 6.282], [0.961, 2.456, 3.897], [10.787, 10.409, 10.629], [8.095, 2.863, 10.512], [4.412, 5.812, 8.175], [8.274, 0.105, 3.493], [8.205, 9.128, 8.221], [7.753, 0.337, 0.796], [0.311, 8.383, 8.828], [1.864, 10.906, 8.259], [8.749, 8.936, 5.375], [0.701, 8.122, 3.554], [1.591, 5.956, 7.763], [3.447, 3.806, 3.46], [9.513, 2.053, 5.192], [3.304, 1.246, 2.645], [7.34, 2.492, 2.306], [4.662, 6.65, 0.352], [6.482, 7.487, 6.707], [9.988, 1.63, 1.796], [4.198, 1.448, 8.256], [5.676, 0.197, 2.463], [5.151, 9.985, 7.55], [2.55, 6.166, 4.973], [1.216, 8.423, 0.566], [3.313, 8.675, 9.556], [2.736, 0.765, 5.649]], "Zn": [[9.739, 9.389, 2.129], [10.357, 6.765, 1.486], [8.686, 0.335, 9.385], [7.304, 3.258, 4.833], [3.389, 4.417, 0.789], [8.557, 8.988, 10.892], [5.058, 5.088, 5.537], [10.074, 6.54, 4.607], [8.903, 2.253, 7.925], [8.806, 4.244, 6.607], [6.585, 1.435, 9.016], [3.61, 8.0, 6.737]]}}, "run_times": ["tight r²SCAN relaxation in our DFT code, 6 runs (100 atoms): 33 to 120 s each on 16 vCPUs (AMD EPYC, Intel Xeon).", "r²SCAN relaxations in our DFT code at a strain of each sign, 27 runs (100 atoms): 54 to 164 s each on 16 vCPUs (AMD EPYC, Intel Xeon)."]}